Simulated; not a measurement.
{"formula": "Rb2TeBr6", "space_group": "Fm-3m", "property": "an insulator's quasiparticle gap, as photoemission measures it", "method": {"name": "G₀W₀, starting from the crystal as relaxed in r²SCAN+rVV10", "program": "dft", "settings": {"start": "PBE"}, "as_run": ["G₀W₀ from PBE, by the DFT code, on the structure that r²SCAN+rVV10 relaxed in the DFT code, with the screening's full dependence on frequency and without spin–orbit coupling or phonons."], "by_quantity": ["band gap, least direct gap: G₀W₀ from PBE"], "in_general": "One step of many-body perturbation theory corrects a starting functional's band edges for screened exchange and correlation. Excitons, phonons and spin–orbit coupling, which usually lower absorption edges, are left out. Started from r²SCAN it averaged 0.1 eV above 24 simple solids' measured gaps, and started from HSE06 0.3, scattering by 0.2. From r²SCAN, shallow filled d levels left gaps too narrow, by 1.4 eV in CuCl and 0.5 in ZnO, probably partly because our basis is incomplete. The DFT code calculates the quasiparticle levels. Our own scripts extrapolate them in plane waves and k-points, interpolate the corrections onto the crystal's denser bands, and for heavy atoms may estimate spin–orbit coupling from its effect in r²SCAN.", "caveats": ["One step of GW depends on its start. From PBE it usually leaves gaps too narrow, most with shallow filled d levels, or where it more than doubles PBE's gap."]}, "notes": ["G₀W₀ from PBE, by the DFT code, on the structure that r²SCAN+rVV10 relaxed in the DFT code, with the screening's full dependence on frequency and without spin–orbit coupling or phonons."], "structure": {"cell": {"a": 10.701}, "sites": [["Rb", "8c", 0.25, 0.25, 0.25], ["Te", "4a", 0, 0, 0], ["Br", "24e", 0.2528, 0, 0]], "relaxed_in": "r²SCAN+rVV10", "starting_structure": "a calculated one from the Materials Project"}, "values": {"band_gap_by_G₀W₀_from_PBE_in_eV": 3.13, "least_direct_gap_by_G₀W₀_from_PBE_in_eV": 3.45, "excess_of_the_least_direct_gap_over_the_band_gap_by_G₀W₀_from_PBE_in_eV": 0.33}, "notes_on_the_results": {"notes": ["Band gap by G₀W₀: 3.13 eV, indirect, from X to L. The least direct gap is 3.45 eV, at L. In r²SCAN+rVV10 the valence-band top is at W, where G₀W₀'s band is too near its own top to tell which is higher.", "In PBE, G₀W₀'s two edge states lie 1.85 eV apart. With bare exact exchange in place of PBE's exchange and correlation they would lie 6.9 eV apart, so screening takes back 3.8 eV. The quasiparticles' weights Z are 0.76 at the top and 0.79 at the bottom.", "Convergence: 64 k-points, with the screening and the empty bands cut off at 100 eV, give an unconverged 3.05 eV. Extrapolating the mesh, from 16 and 64 points, changes that by 0.00 eV. Extrapolating the basis, by runs with harder PAW files and cutoffs of up to 260 eV on a coarser mesh, and by a remainder that is fitted to higher cutoffs in small cells, changes it by +0.08 eV. The numerical error is about ±0.11 eV, mostly from carrying the basis's effect from the coarser mesh to the edge states.", "Spin–orbit coupling narrows r²SCAN's gap by 0.08 eV."], "on_the_method": {"caveats": ["The numerical error is about ±0.11 eV, mostly from carrying the basis's effect from the coarser mesh to the edge states."], "uncertainty_of_the_calculation": {"band gap": "0.11 eV"}}}, "run_times": {"this_calculation": ["G₀W₀@PBE quasiparticle energies with their ground state, 5 runs (9 atoms): from 23 s (1 k-point, 734 bands, 100 eV screening cutoff) to 2.1 min (16 k-points, 734 bands, 100 eV screening cutoff) on 4 vCPUs (Intel Xeon), summing to 7.1 min.", "G₀W₀@PBE quasiparticle energies with their ground state, 2 runs (9 atoms): 3.8 min (1 k-point, 2,984 bands, 260 eV screening cutoff) and 12 min (4×4×4 k-mesh, 734 bands, 100 eV screening cutoff) on 16 vCPUs.", "r²SCAN+rVV10 single point with band energies (9 atoms, 3×3×3 k-mesh, bands at 4 k-points): 5 s on 4 vCPUs (Intel Xeon).", "r²SCAN single point, 2 runs (9 atoms): 5 s (5×5×5 k-mesh) and 7 s (3×3×3 k-mesh) on 4 vCPUs (Intel Xeon).", "r²SCAN single point with band energies, 2 runs (9 atoms, 3×3×3 k-mesh): 6 s (bands at 22 k-points) and 10 s (bands at 13 k-points) on 4 vCPUs (Intel Xeon).", "r²SCAN+SOC single point with band energies (9 atoms, 3×3×3 k-mesh, with a search for the band edges over many further k-points): 5 s on 16 vCPUs (AMD EPYC).", "Together these used 4.9 vCPU-hours."]}}